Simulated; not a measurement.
{"formula": "Zr2IrAu", "space_group": "P4/mmm", "property": "Bader charges", "method": {"name": "r²SCAN, with Bader's analysis of the density", "program": "our DFT code", "known_error": "In our tests on over 100 crystals, our DFT code's and VASP's mean charges of an element differed by 0.01 e in the median, and by about 0.3 e at most, in perchlorates, where our DFT code's match a calculation with all the electrons."}, "notes": ["A Bader charge is not an oxidation state: in a salt it's usually smaller, and in an alloy it also counts how the atoms share the space.", "Our own script averages the atoms' charges, and gives any maximum of the density on a bond between two like atoms of a non-metal or metalloid to those atoms.", "Electrons between the atoms, as in an electride, count as an atom's unless the density has a maximum there.", "The values leave out spin–orbit coupling.", "The remaining notes are on the crystal's structure and ground state.", "The crystal lies 101 meV per atom above another structure of this formula, one from Alexandria in space group Amm2."], "caution": "The crystal's structure or ground state is in some doubt; see the notes after the results.", "structure": {"cell": {"a": 3.098, "c": 7.759}, "sites": [["Zr", "2g", 0, 0, 0.2334], ["Ir", "1c", 0.5, 0.5, 0], ["Au", "1d", 0.5, 0.5, 0.5]], "relaxed_in": "r²SCAN", "starting_structure": "a calculated one from the Alexandria database"}, "values": {"mean_charges_e": {"Zr": 1.53, "Ir": -1.74, "Au": -1.32}, "mean_basin_volumes_Å3": {"Zr": 13.8, "Ir": 22.9, "Au": 24.0}}, "ground_state": {"method": "r²SCAN", "program": "our DFT code", "energy_above_hull_meV_per_atom": 101, "magnetic_order": "ferromagnetic", "kind_of_order_is_decided_in_this_method": false}, "notes_on_the_results": {"notes": ["The remaining notes are on the crystal's structure and ground state.", "The crystal's relaxation began in space group Pmmm with 4 atoms in the primitive cell, and ended within 0.03 Å of the higher symmetry of space group P4/mmm.", "The magnetic order is undecided, since the lowest states are too close to rank with confidence. DFT often gives a metal weak moments that the real one lacks, so this one's may not be real."]}, "run_times": {"this_property": ["Our DFT code, r²SCAN single point with Bader charges (4 atoms, 2,700 k-points, spin-polarised): 58 s on 16 vCPUs (Intel Xeon)."]}}